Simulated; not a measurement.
{"material": "amorphous SiO₂/largely crystalline HfO₂ with an oxide layer of 75% P and 25% Ba", "family": "dipole layers between amorphous silica and largely crystalline hafnia", "design": {"dopant": "P", "codopant": "Ba", "share": 25}, "added_cations_1e14_per_cm2": {"Ba": 1.81, "P": 5.44}, "method": "Learned potentials made this structure. NEP89 quenched the two films, and PET-MAD relaxed them, and then, with every mass set to 25 u, melted the middle of the stack at 5000 K, held it at 3200 K for 4.5 ps, cooled it to 1400 K in 9 ps and then to 100 K, and relaxed it. r²SCAN at 500 eV (PAW, Γ point, dipole correction) then relaxed it for up to 12 steps, towards 0.12 eV/Å. Atoms tagged 0 stayed where the potentials put them, and those tagged 2 moved as one body. The undoped stacks' and crystalline oxides' values were calculated beforehand in the DFT code, with the same PAW files. A threshold shift is the vacuum step of a blank, which is the same stack with a layer of HfO₂, less this stack's. In trials with P alone, no chain of bonds joined the silica to the hafnia in 3 of 16 cells. The shift of such a cell is that of two separate faces with the oxide between them, and not of a bonded gate stack.", "check_against_measurements": "This method missed its check: for six elements, differences between mean shifts were 0.32 V off, where 0.25 was allowed and predicting no change gives 0.44. That supports a large change's direction, and not its size. The other quantities are unchecked. No measured shift was compared for Ba. No measured shift was compared for P.", "limits": "There is no silicon channel, gate metal or fixed charge, and the layer was put at the interface by hand. The potentials have no explicit long-range electrostatics. PET-MAD's energies favour large dipoles more than r²SCAN's do, so it probably exaggerates differences between layers. The slab's free faces can set its gap. The melt's height is fixed by an assumed volume for each oxide, which the added thickness mostly repeats.", "note": "This is one small glass. Its step scatters from glass to glass by 0.6 to 1.2 V, depending on the layer, so only the mean of many is a prediction. A state's shares are as the DFT code divides it among the atoms, and another division would give other shares.", "zero_of_the_shifts": "The blank only adds HfO₂ to HfO₂, which should shift nothing, yet its vacuum step lies 0.26 ± 0.05 V from that of the stack with no layer, for an unknown cause. So the zero of these shifts is unsure by about that much, and those from the blank were mostly more negative than the measured ones.", "threshold_shift_of_all_cells_V": {"mean": -0.817, "standard_error": 0.097, "cells": 127, "mean_from_the_stack_with_no_layer": -0.553}, "r2SCAN": {"vacuum_step_hafnia_less_silica_eV": -0.114, "slab_gap_eV": 4.133, "highest_filled_state_shares": {"Si": 0.0, "O": 0.95, "Hf": 0.05, "Ba": 0.0, "P": 0.0}, "lowest_empty_state_shares": {"Si": 0.0, "O": 0.4, "Hf": 0.58, "Ba": 0.01, "P": 0.0}, "threshold_shift_V": -1.43, "largest_force_left_eV_per_angstrom": 0.059, "dopants": {"Ba": {"effective_coordination_number": 5.88, "oxygen_bond_angstrom": 2.783, "share_of_its_oxygens_on_Si": 0.23, "share_of_its_oxygens_on_Hf": 0.46}, "P": {"effective_coordination_number": 3.86, "oxygen_bond_angstrom": 1.537, "share_of_its_oxygens_on_Si": 0.0, "share_of_its_oxygens_on_Hf": 0.68}}, "Si_O_Si_bridges": 48, "oxygens_on_one_Si": 0, "O_O_bonds": 0}, "structure_from_the_learned_potentials": {"cell_angstrom": [10.5, 10.5, 30.0], "elements": "Si O Si Si Si O O O O Si O O Si O O O O O Si O O Si O O Si Si O Si O Si O O O O Si O O Si O Si O O O Si Si O Si Si Si O Si O O O Si O O O O O O O O Si O O O O O Si O O Hf O Hf O O O O O O Hf O O O Hf Hf O Hf O O Hf Hf Hf O O Hf O Hf O O Hf Hf Hf O Hf O O O Hf O O Hf Hf Hf O O O O O O Hf O O Hf O O O O O O O O O O Hf O O Hf Hf O O O O O O Ba O O Ba O P O O O P O O P O P P O O P O O O O", "tags": "0000100111000100000111001101100111011011100001101100001110011011110010002212121222122121222221112111211221222211221221211221112222211111121111111111111111111111111111111", "positions_angstrom": [[8.664, 9.329, 6.147], [10.185, 8.838, 6.086], [7.684, 6.596, 6.0], [7.259, 2.282, 8.426], [7.815, 8.877, 11.523], [2.057, 10.131, 6.068], [5.978, 1.662, 7.632], [2.657, 5.557, 11.194], [4.458, 7.38, 11.839], [2.808, 2.387, 8.971], [9.453, 3.037, 5.153], [3.985, 9.291, 7.543], [4.941, 5.082, 6.173], [10.069, 10.377, 9.361], [10.035, 4.465, 7.402], [1.264, 8.725, 8.132], [8.048, 9.364, 7.667], [1.68, 3.224, 8.199], [7.469, 8.053, 8.466], [6.141, 0.272, 19.051], [3.572, 7.311, 9.395], [1.998, 9.914, 12.081], [6.226, 5.941, 5.657], [8.746, 0.332, 5.536], [5.278, 4.354, 9.084], [3.939, 6.373, 10.684], [8.416, 2.32, 7.31], [9.118, 0.784, 10.323], [4.178, 3.181, 9.215], [5.539, 1.998, 6.086], [4.389, 0.881, 5.816], [0.305, 6.158, 12.215], [0.035, 7.96, 10.333], [7.801, 1.346, 9.614], [3.386, 0.126, 6.857], [2.224, 2.022, 10.42], [0.503, 4.922, 9.861], [2.026, 5.938, 6.02], [8.576, 10.328, 11.54], [4.799, 8.956, 11.698], [6.767, 3.714, 9.001], [6.88, 1.986, 5.163], [7.811, 8.13, 5.398], [4.512, 8.522, 8.844], [0.859, 4.606, 8.316], [10.046, 1.946, 10.932], [1.05, 2.138, 11.505], [1.22, 8.806, 6.51], [1.136, 5.057, 11.354], [5.14, 5.352, 10.342], [9.922, 4.499, 5.773], [8.8, 5.603, 5.378], [1.813, 5.718, 7.621], [5.887, 7.891, 8.326], [10.432, 7.69, 11.926], [1.083, 3.631, 12.127], [6.359, 9.095, 12.216], [4.932, 5.23, 7.776], [3.539, 5.602, 5.555], [1.898, 9.742, 10.467], [1.341, 0.859, 12.487], [0.9, 5.006, 5.257], [4.816, 9.459, 10.148], [0.688, 9.214, 9.526], [7.767, 8.212, 10.054], [8.89, 8.008, 12.432], [4.967, 3.49, 5.862], [1.839, 7.519, 5.767], [0.941, 8.768, 12.681], [8.409, 1.913, 5.739], [7.998, 6.759, 7.614], [3.024, 1.074, 8.101], [6.258, 5.196, 23.321], [7.37, 3.446, 23.031], [5.023, 10.481, 20.702], [10.091, 10.444, 22.833], [2.862, 9.088, 16.312], [7.7, 1.697, 24.845], [6.706, 3.912, 15.016], [4.892, 1.694, 24.797], [10.09, 3.439, 22.829], [3.594, 10.444, 24.42], [3.261, 4.105, 17.317], [2.122, 10.443, 23.028], [7.372, 10.448, 23.031], [2.807, 2.447, 18.5], [1.006, 1.693, 23.31], [4.87, 3.033, 19.053], [1.008, 8.694, 23.313], [2.45, 8.695, 24.842], [2.449, 1.696, 24.836], [8.846, 3.444, 24.418], [1.008, 5.192, 23.311], [0.293, 3.237, 20.412], [6.888, 4.027, 17.924], [8.67, 8.738, 18.387], [6.259, 8.698, 23.319], [3.596, 5.604, 20.847], [0.052, 6.874, 20.653], [6.216, 4.955, 20.999], [4.842, 10.446, 22.837], [4.517, 7.306, 20.735], [1.756, 7.761, 17.571], [8.845, 10.446, 24.42], [7.702, 5.195, 24.847], [5.341, 4.172, 16.478], [10.144, 1.695, 24.789], [4.892, 5.195, 24.796], [2.12, 6.944, 23.029], [6.256, 1.697, 23.32], [3.736, 7.373, 18.499], [5.19, 2.087, 16.454], [3.594, 6.943, 24.421], [3.592, 3.444, 24.42], [1.748, 10.176, 20.358], [10.089, 6.943, 22.829], [4.892, 8.693, 24.792], [1.368, 9.464, 18.638], [2.449, 5.194, 24.842], [0.918, 6.645, 18.932], [6.021, 1.79, 21.124], [8.848, 6.944, 24.421], [7.702, 8.7, 24.846], [0.794, 1.441, 21.092], [4.35, 3.829, 20.854], [2.494, 3.302, 20.299], [4.841, 6.944, 22.836], [10.144, 5.192, 24.786], [4.841, 3.444, 22.837], [2.121, 3.446, 23.024], [10.144, 8.689, 24.789], [8.607, 3.485, 19.812], [0.804, 8.643, 21.239], [3.451, 8.992, 20.774], [3.379, 0.852, 19.825], [7.233, 9.963, 17.544], [8.683, 6.572, 20.349], [7.37, 6.947, 23.036], [6.908, 2.283, 19.152], [7.508, 5.359, 19.491], [8.127, 8.538, 16.088], [8.032, 1.314, 17.782], [8.336, 2.077, 14.612], [5.93, 6.777, 19.144], [8.494, 6.345, 17.529], [10.396, 7.838, 16.658], [9.489, 3.548, 16.66], [2.27, 6.194, 16.282], [3.982, 0.417, 15.007], [9.532, 10.216, 14.407], [0.779, 2.821, 18.522], [5.364, 1.059, 15.347], [5.65, 8.608, 17.464], [7.256, 3.246, 12.577], [6.397, 0.022, 15.718], [2.643, 0.028, 15.91], [5.292, 6.198, 16.802], [3.574, 9.741, 12.462], [5.144, 7.258, 17.866], [1.334, 3.94, 15.631], [2.559, 4.723, 15.983], [8.947, 7.771, 17.18], [3.806, 4.555, 15.076], [2.71, 1.023, 17.06], [7.158, 2.818, 13.969], [5.841, 1.752, 14.035], [5.986, 8.722, 21.179], [0.685, 5.072, 21.202], [1.43, 0.217, 15.06]]}, "structure_after_r2SCAN": {"cell_angstrom": [10.5, 10.5, 30.0], "elements": "Si O Si Si Si O O O O Si O O Si O O O O O Si O O Si O O Si Si O Si O Si O O O O Si O O Si O Si O O O Si Si O Si Si Si O Si O O O Si O O O O O O O O Si O O O O O Si O O Hf O Hf O O O O O O Hf O O O Hf Hf O Hf O O Hf Hf Hf O O Hf O Hf O O Hf Hf Hf O Hf O O O Hf O O Hf Hf Hf O O O O O O Hf O O Hf O O O O O O O O O O Hf O O Hf Hf O O O O O O Ba O O Ba O P O O O P O O P O P P O O P O O O O", "tags": "0000100111000100000111001101100111011011100001101100001110011011110010002212121222122121222221112111211221222211221221211221112222211111121111111111111111111111111111111", "positions_angstrom": [[8.664, 9.329, 6.147], [10.185, 8.838, 6.086], [7.684, 6.596, 6.0], [7.259, 2.282, 8.426], [7.861, 8.88, 11.529], [2.057, 10.131, 6.068], [5.978, 1.662, 7.632], [2.669, 5.545, 11.173], [4.45, 7.395, 11.83], [2.805, 2.385, 8.982], [9.453, 3.037, 5.153], [3.985, 9.291, 7.543], [4.941, 5.082, 6.173], [10.1, 10.398, 9.341], [10.035, 4.465, 7.402], [1.264, 8.725, 8.132], [8.048, 9.364, 7.667], [1.68, 3.224, 8.199], [7.469, 8.053, 8.466], [6.731, 0.033, 19.326], [3.575, 7.308, 9.387], [2.052, 9.923, 12.095], [6.226, 5.941, 5.657], [8.746, 0.332, 5.536], [5.276, 4.355, 9.086], [3.946, 6.378, 10.685], [8.416, 2.32, 7.31], [9.147, 0.793, 10.324], [4.176, 3.184, 9.209], [5.539, 1.998, 6.086], [4.389, 0.881, 5.816], [0.338, 6.161, 12.22], [0.07, 7.976, 10.342], [7.828, 1.365, 9.612], [3.386, 0.126, 6.857], [2.242, 2.018, 10.435], [0.51, 4.914, 9.863], [2.026, 5.938, 6.02], [8.612, 10.323, 11.512], [4.836, 8.963, 11.699], [6.764, 3.715, 8.992], [6.88, 1.986, 5.163], [7.811, 8.13, 5.398], [4.512, 8.522, 8.844], [0.859, 4.606, 8.316], [10.089, 1.948, 10.919], [1.073, 2.132, 11.532], [1.22, 8.806, 6.51], [1.148, 5.048, 11.358], [5.15, 5.357, 10.34], [9.922, 4.499, 5.773], [8.8, 5.603, 5.378], [1.813, 5.718, 7.621], [5.887, 7.891, 8.326], [10.468, 7.695, 11.932], [1.115, 3.63, 12.144], [6.392, 9.084, 12.201], [4.932, 5.23, 7.776], [3.539, 5.602, 5.555], [1.925, 9.756, 10.477], [1.377, 0.856, 12.524], [0.9, 5.006, 5.257], [4.828, 9.457, 10.142], [0.712, 9.233, 9.535], [7.788, 8.209, 10.049], [8.936, 8.008, 12.432], [4.967, 3.49, 5.862], [1.839, 7.519, 5.767], [1.01, 8.753, 12.684], [8.409, 1.913, 5.739], [7.998, 6.759, 7.614], [3.024, 1.074, 8.101], [6.85, 4.907, 23.591], [7.961, 3.157, 23.301], [5.602, 10.207, 20.969], [10.683, 10.155, 23.103], [3.378, 8.897, 16.504], [8.292, 1.408, 25.115], [7.255, 3.706, 15.329], [5.483, 1.405, 25.067], [10.682, 3.15, 23.099], [4.185, 10.154, 24.69], [3.805, 3.866, 17.59], [2.713, 10.154, 23.298], [7.963, 10.16, 23.301], [3.369, 2.167, 18.734], [1.598, 1.404, 23.58], [5.439, 2.787, 19.284], [1.6, 8.405, 23.582], [3.041, 8.406, 25.112], [3.04, 1.407, 25.106], [9.438, 3.155, 24.688], [1.6, 4.903, 23.581], [0.915, 2.967, 20.678], [7.449, 3.827, 18.205], [9.252, 8.564, 18.626], [6.85, 8.409, 23.589], [4.193, 5.316, 21.121], [0.629, 6.608, 20.928], [6.804, 4.671, 21.272], [5.434, 10.158, 23.107], [5.089, 7.035, 21.022], [2.325, 7.57, 17.837], [9.437, 10.157, 24.69], [8.294, 4.906, 25.117], [5.887, 3.949, 16.797], [10.735, 1.406, 25.059], [5.484, 4.906, 25.065], [2.712, 6.655, 23.299], [6.847, 1.408, 23.59], [4.302, 7.184, 18.764], [5.721, 1.858, 16.71], [4.186, 6.654, 24.691], [4.183, 3.155, 24.69], [2.333, 9.912, 20.647], [10.68, 6.654, 23.099], [5.484, 8.404, 25.062], [1.959, 9.269, 18.903], [3.041, 4.904, 25.111], [1.488, 6.447, 19.189], [6.578, 1.537, 21.38], [9.44, 6.655, 24.69], [8.294, 8.411, 25.116], [1.395, 1.172, 21.37], [4.931, 3.538, 21.122], [3.071, 3.028, 20.546], [5.432, 6.655, 23.106], [10.736, 4.903, 25.056], [5.432, 3.155, 23.107], [2.713, 3.156, 23.294], [10.736, 8.4, 25.058], [9.179, 3.254, 20.058], [1.396, 8.364, 21.502], [4.029, 8.728, 21.054], [3.964, 0.586, 20.069], [7.792, 9.76, 17.802], [9.258, 6.363, 20.592], [7.962, 6.658, 23.306], [7.48, 2.054, 19.424], [8.088, 5.116, 19.783], [8.698, 8.34, 16.329], [8.579, 1.118, 18.011], [8.902, 1.915, 14.835], [6.482, 6.511, 19.418], [9.088, 6.166, 17.768], [10.975, 7.683, 16.903], [10.028, 3.402, 16.936], [2.857, 5.991, 16.573], [4.56, 0.202, 15.194], [10.017, 10.058, 14.729], [1.346, 2.547, 18.776], [5.923, 0.852, 15.585], [6.247, 8.371, 17.746], [7.787, 3.141, 12.863], [6.956, -0.188, 15.955], [3.182, -0.177, 16.051], [5.837, 5.978, 17.074], [3.627, 9.768, 12.463], [5.711, 7.032, 18.149], [1.887, 3.774, 15.882], [3.125, 4.522, 16.257], [9.527, 7.591, 17.424], [4.373, 4.346, 15.361], [3.195, 0.833, 17.192], [7.702, 2.663, 14.24], [6.413, 1.572, 14.29], [6.559, 8.444, 21.441], [1.262, 4.804, 21.458], [2.024, -0.0, 15.117]]}, "run_times": ["melt and quench of 2 cells with the learned potential PET-MAD, 64 runs (169 atoms): 2,009 to 7,471 s each on 4 vCPUs (AMD EPYC, Intel Xeon).", "r²SCAN relaxation, 128 runs (169 atoms): 152 to 1,384 s each on 16 vCPUs (AMD EPYC, Intel Xeon).", "HSE06 single point, 4 runs (169 atoms): 619 to 763 s each on 16 vCPUs (AMD EPYC)."]}